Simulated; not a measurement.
{"formula": "Cu3Mg2SbO6", "space_group": "R-3c", "property": "electronic permittivity and Born charges", "method": {"name": "HSE06 perturbation theory, with the ions held, on the structure from r²SCAN", "program": "dft", "known_error": "In our tests of HSE06 on 19 crystals without moments, the electronic permittivity was typically 2% from the measured one, and at worst 35% too low."}, "notes": ["Those differ slightly, which adds to the error of any difference between the runs, and can by itself fail a check.", "The indices and the reflectance, at normal incidence, hold well below the gap and above the vibrations, and the polarisability is by Clausius and Mossotti's relation. A single permittivity is a mean over directions, and the single index and the reflectance follow from the mean electronic permittivity. The principal indices are listed lowest first, and the birefringence is their spread.", "Tensors have x along a and y in the plane of a and b, and a Born tensor is that of the atom at its site's listed position, with a row for each direction of the field.", "The structure's stability wasn't tested in HSE06.", "The values leave out spin–orbit coupling.", "The remaining notes are on the crystal's structure and ground state.", "r²SCAN puts Cu's and Ag's filled d levels too high, so such a compound's gap is typically 0.8 to 1.5 eV too narrow, and can close."], "caution": "Some of these results are doubtful; see the notes after them.", "values": {"electronic_permittivity": 4.26, "refractive_index": 2.06, "principal_refractive_indices": [1.956, 2.115, 2.115], "birefringence": 0.159, "reflectance_below_the_gap": 0.12, "electronic_polarisability_Å3_per_formula_unit": 17.7, "electronic_permittivity_tensor": [[4.47, 0, 0], [0, 4.47, 0], [0, 0, 3.83]], "born_charges_e": [{"site": "Cu", "mean": 0.87, "tensor": [[0.52, 0, 0], [0, 0.62, 0.16], [0, -0.01, 1.46]]}, {"site": "Mg", "mean": 2.1, "tensor": [[2.25, -0.02, 0], [0.02, 2.25, 0], [0, 0, 1.79]]}, {"site": "Sb", "mean": 4.52, "tensor": [[4.46, -0.11, 0], [0.11, 4.46, 0], [0, 0, 4.63]]}, {"site": "O", "mean": -1.89, "tensor": [[-1.64, 0.2, 0.02], [0.22, -1.92, -0.15], [0.12, -0.25, -2.1]]}]}, "structure": {"cell": {"a": 5.351, "c": 34.383}, "sites": [["Cu", "18e", 0.3482, 0, 0.25], ["Mg", "12c", 0, 0, 0.1671], ["Sb", "6b", 0, 0, 0], ["O", "36f", 0.0012, 0.3203, 0.5299]], "relaxed_in": "r²SCAN", "starting_structure": "a calculated one from the Open Quantum Materials Database"}, "ground_state": {"method": "r²SCAN", "program": "dft", "energy_above_hull_meV_per_atom": 0, "magnetic_order": "none"}, "notes_on_the_results": {"notes": ["The field's k-mesh was a little too coarse. So HSE06's response is corrected by two thirds of the change that r²SCAN shows from that mesh to a converged one, since HSE06's electronic permittivity changed by about that share in our tests. Uncorrected, the mean electronic permittivity is 4.24.", "Where the gap without exact exchange is narrow or closed, as it is here, HSE06's electronic permittivity can be far off."]}, "run_times": {"this_property": ["HSE06 single point (24 atoms, 32 k-points): 38 s on 16 vCPUs (AMD EPYC).", "HSE06 DFPT permittivity and Born charges with their ground state (24 atoms, 32 k-points): 20 min on 32 vCPUs (AMD EPYC).", "r²SCAN DFPT permittivity and Born charges with their ground state (24 atoms, 32 k-points): 3.2 min on 16 vCPUs (AMD EPYC).", "r²SCAN DFPT permittivity and Born charges with their ground state (24 atoms, 100 k-points, further k-points of its own for the field's response): 75 s on 16 vCPUs (AMD EPYC).", "Together these used 12 vCPU-hours."]}}